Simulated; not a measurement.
{"formula": "KLiBeCl4", "space_group": "P2_1/m", "property": "band gap", "method": {"name": "HSE06, without phonons or spin–orbit coupling, but for the values that name the coupling", "program": "dft"}, "caution": "The crystal's structure or ground state is in some doubt; see the notes after the results.", "values": {"band_gap_eV": 6.64, "gap_type": "direct", "valence_top_at": "Γ", "conduction_bottom_at": "Γ", "least_direct_gap_eV": 6.64, "band_gap_with_spin_orbit_eV": 6.64}, "structure": {"cell": {"a": 5.848, "b": 6.806, "c": 8.399, "beta": 107.49}, "sites": [["K", "2e", 0.2341, 0.25, 0.4231], ["Li", "2e", 0.3435, 0.25, 0.9902], ["Be", "2e", 0.7071, 0.25, 0.8094], ["Cl", "2e", 0.8358, 0.25, 0.6131], ["Cl", "2e", 0.9578, 0.25, 0.0315], ["Cl", "4f", 0.4791, 0.0146, 0.789]], "relaxed_in": "r²SCAN", "starting_structure": "a calculated one from the Alexandria database"}, "ground_state": {"method": "r²SCAN", "program": "dft", "energy_above_hull_meV_per_atom": 25, "band_gap_eV": 6.03, "magnetic_order": "none"}, "notes_on_the_results": {"notes": ["Spin–orbit coupling doesn't change the gap in r²SCAN on this structure, and so is taken not to change HSE06's.", "The remaining notes are on the crystal's structure and ground state.", "Another structure of this formula, one from our own calculations in space group Ama2, lies 24 meV per atom below the crystal."], "on_the_method": {"known_error": "In our tests on 19 halides to which it gave over 6 eV, HSE06 was 2 eV narrower than the measured gap on average."}}, "run_times": {"this_property": ["HSE06 single point with band energies (14 atoms, 24 k-points, bands at 3 k-points): 14 s on 16 vCPUs (Intel Xeon).", "r²SCAN+SOC single point with band energies (14 atoms, 30 k-points, with a search for the band edges over many further k-points): 17 s on 16 vCPUs (Intel Xeon).", "Together these used 8.3 vCPU-minutes.", "Of these, the runs added for a study of the band edges with spin–orbit coupling (methods run: r²SCAN+SOC) used 4.5 vCPU-minutes.", "A calculation may also rest on runs that weren't added for it."]}}